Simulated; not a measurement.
{"formula": "Ta2RhPt", "space_group": "Cmmm", "property": "orbital make-up of the electronic states", "method": {"name": "r²SCAN, with Löwdin's projections of the states", "program": "our DFT code", "known_error": "In our tests on 61 crystals, our DFT code and VASP agreed within 0.05 eV on a centre and 1 point on a share nine times in ten, but another choice of orbitals often changes a share by 10 to 60% of itself, and typically moves a centre by 0.1 eV, or by 0.3 for an early metal's d and 0.7 for a metal's p."}, "notes": ["Our DFT code projects the states on free atoms' orbitals, made orthogonal by Löwdin's method, and our own script averages over energy, so counts and shares are approximate.", "A shell's centre is the mean energy of the middle 80% of its filled states, over all its element's atoms, and its marks are the means around their 10% and 90% points. Its count includes its share of the bonds, so a formally empty shell has one too.", "Energies are from the Fermi level, and states are counted down to −12 eV, or −17 for Ta 5d. A shell may have gaps between its marks, so its centre is a mean and needn't be a level. Weight in a distant band can pull a mark far out, and the centre too.", "Densities of states are of both spins, and are converged to about 5%, except beside narrow peaks and in dips. Those at the Fermi level are averaged over about 0.1 eV, so beside a steep edge they take in its tail.", "The rest of the states lies in shells that aren't named, such as most elements' outer s, or in no orbital, as between the atoms. Most metals' empty p shells aren't projected on, so their neighbours' counts and shares take in part of that weight.", "These states are calculated without spin–orbit coupling, which would split Pt 5d and Ta 5d."], "structure": {"cell": {"a": 5.639, "b": 7.974, "c": 2.82}, "sites": [["Ta", "4e", 0.25, 0.25, 0], ["Rh", "2c", 0.5, 0, 0.5], ["Pt", "2d", 0, 0, 0.5]], "relaxed_in": "r²SCAN", "starting_structure": "a calculated one from the Alexandria database"}, "values": {"filled_shells": {"Ta 5d": {"electrons_per_atom": 4.0, "centre_eV": -2.65, "lower_mark_eV": -5.7, "upper_mark_eV": -0.4}, "Rh 4d": {"electrons_per_atom": 8.2, "centre_eV": -3.0, "lower_mark_eV": -5.1, "upper_mark_eV": -1.2}, "Pt 5d": {"electrons_per_atom": 8.8, "centre_eV": -4.46, "lower_mark_eV": -6.1, "upper_mark_eV": -2.1}}, "states_at_the_fermi_level_per_eV_per_atom": 0.64, "mean_states_per_eV_per_atom_in_ranges_from_the_fermi_level": {"−1.5 to 0 eV": 0.88, "−0.3 to 0 eV": 0.69, "0 to 0.3 eV": 0.59, "0 to 1.5 eV": 0.6}, "shares_at_the_fermi_level_percent": {"Ta 5d": 66, "Rh 4d": 13, "Pt 5d": 8, "the rest": 13}, "states_at_the_fermi_level_per_eV_per_atom_of_its_element": {"Ta 5d": 0.84, "Rh 4d": 0.34, "Pt 5d": 0.2}}, "ground_state": {"method": "r²SCAN", "program": "our DFT code", "energy_above_hull_meV_per_atom": 21, "magnetic_order": "none"}, "notes_on_the_results": {"notes": ["Within 1.5 eV of the Fermi level the density of states, per eV and atom and averaged over about 0.1 eV, is highest (1.12) at −1.35 eV. Within 1.5 eV of the Fermi level it is lowest (0.52) at +0.90 eV.", "The remaining notes are on the crystal's structure and ground state.", "The crystal lies 21 meV per atom above another structure of this formula, one from Alexandria in space group P4/mmm."]}, "run_times": {"this_property": ["Our DFT code, r²SCAN single point with density of states (4 atoms, 832 k-points, 4,508-point k-mesh for the density of states): 48 s on 4 vCPUs (Intel Xeon)."]}}